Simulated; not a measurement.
{"formula": "C4H8Li2N8O10", "space_group": "P-1", "property": "band gap", "method": {"name": "HSE06, without phonons or spin–orbit coupling, but for the values that name the coupling", "program": "dft", "known_error": "In our tests on 150 semiconductors to which it gave 1 to 4 eV, HSE06 missed the measured gap by 0.3 eV on average, and was up to about 1 eV too narrow in ionic ones."}, "notes": ["Coordinates of k are in the reciprocal axes of the conventional cell."], "structure": {"cell": {"a": 3.38, "b": 7.111, "c": 12.326, "alpha": 81.39, "beta": 84.36, "gamma": 91.46}, "sites": [["Li", "2i", 0.0335, 0.0647, 0.2061], ["C", "2i", 0.0349, 0.4061, 0.5278], ["C", "2i", 0.0697, 0.6731, 0.3578], ["O", "2i", 0.0291, 0.1907, 0.0546], ["O", "2i", 0.2256, 0.1208, 0.5552], ["O", "2i", 0.2878, 0.824, 0.1504], ["O", "2i", 0.4687, 0.4458, 0.8796], ["O", "2i", 0.4784, 0.8055, 0.7502], ["N", "2i", 0.0501, 0.1507, 0.6567], ["N", "2i", 0.2122, 0.2767, 0.4776], ["N", "2i", 0.2582, 0.5693, 0.2864], ["N", "2i", 0.3565, 0.6541, 0.1846], ["H", "2i", 0.1367, 0.8475, -0.0012], ["H", "2i", 0.2071, 0.2897, 0.0114], ["H", "2i", 0.4436, 0.2322, 0.3212], ["H", "2i", 0.4477, 0.6841, 0.8003]], "relaxed_in": "r²SCAN+rVV10", "starting_structure": "a calculated one from the Materials Cloud three-dimensional crystals database, as copied in the data set Massive Atomic Diversity"}, "values": {"band_gap_eV": 3.71, "gap_type": "indirect", "valence_top_at": "zone-boundary point k = (0.5, −0.5, 0)", "conduction_bottom_at": "zone-boundary point k = (0, 0, 0.5)", "least_direct_gap_eV": 4.01, "least_direct_gap_at": "zone-boundary point k = (0, 0.5, 0.5)", "band_gap_with_spin_orbit_eV": 3.71}, "ground_state": {"method": "r²SCAN+rVV10", "program": "dft", "energy_above_hull_meV_per_atom": 493, "band_gap_eV": 2.83, "magnetic_order": "none"}, "notes_on_the_results": {"notes": ["Spin–orbit coupling doesn't change the gap in r²SCAN on this structure, and so is taken not to change HSE06's."]}, "run_times": {"this_property": ["HSE06 single point with band energies (32 atoms, 42 k-points, bands at 7 k-points): 31 s on 16 vCPUs (AMD EPYC).", "r²SCAN single point, 2 runs (32 atoms): 5 s (36 k-points) and 15 s (162 k-points) on 16 vCPUs (AMD EPYC).", "r²SCAN single point with band energies, 3 runs (32 atoms, 36 k-points): from 7 s (bands at 15 k-points) to 22 s (bands at 140 k-points) on 16 vCPUs, summing to 37 s.", "r²SCAN+SOC single point with band energies (32 atoms, 36 k-points, with a search for the band edges over many further k-points): 13 s on 16 vCPUs (AMD EPYC).", "Together these used 27 vCPU-minutes.", "Of these, the runs added for a study of the band edges with spin–orbit coupling (methods run: r²SCAN, r²SCAN+SOC) used 19 vCPU-minutes.", "A calculation may also rest on runs that weren't added for it."]}}